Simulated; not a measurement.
{"formula": "Pd6Ag5Ga", "space_group": "Immm", "property": "orbital make-up of the electronic states", "method": {"name": "r²SCAN, with Löwdin's projections of the states", "program": "our DFT code", "known_error": "In our tests on 61 crystals, our DFT code and VASP agreed within 0.05 eV on a centre and 1 point on a share nine times in ten, but another choice of orbitals often changes a share by 10 to 60% of itself, and typically moves a centre by 0.1 eV, or by 0.3 for an early metal's d and 0.7 for a metal's p."}, "notes": ["Our DFT code projects the states on free atoms' orbitals, made orthogonal by Löwdin's method, and our own script averages over energy, so counts and shares are approximate.", "A shell's centre is the mean energy of the middle 80% of its filled states, over all its element's atoms, and its marks are the means around their 10% and 90% points. Its count includes its share of the bonds, so a formally empty shell has one too.", "Energies are from the Fermi level, and states are counted down to −12 eV, or −17 for Ga 4s and Ga 4p. A shell may have gaps between its marks, so its centre is a mean and needn't be a level. Weight in a distant band can pull a mark far out, and the centre too.", "Densities of states are of both spins, and are converged to about 5%, except beside narrow peaks and in dips. Those at the Fermi level are averaged over about 0.1 eV, so beside a steep edge they take in its tail."], "caution": "Some of these results are doubtful; see the notes after them.", "values": {"filled_shells": {"Pd 4d": {"electrons_per_atom": 9.5, "centre_eV": -2.31, "lower_mark_eV": -4.7, "upper_mark_eV": -1.0}, "Ag 4d": {"electrons_per_atom": 9.8, "centre_eV": -4.26, "lower_mark_eV": -5.4, "upper_mark_eV": -2.1}, "Ga 4s": {"electrons_per_atom": 1.2, "centre_eV": -6.93, "lower_mark_eV": -8.2, "upper_mark_eV": -1.7}, "Ga 4p": {"electrons_per_atom": 2.0, "centre_eV": -3.84, "lower_mark_eV": -5.7, "upper_mark_eV": -1.1}}, "states_at_the_fermi_level_per_eV_per_atom": 0.24, "mean_states_per_eV_per_atom_in_ranges_from_the_fermi_level": {"−1.5 to 0 eV": 1.13, "−0.3 to 0 eV": 0.24, "0 to 0.3 eV": 0.23, "0 to 1.5 eV": 0.26}, "shares_at_the_fermi_level_percent": {"Pd 4d": 38, "Ga 4p": 10, "Ag 4d": 9, "Ga 4s": 3, "the rest": 40}, "states_at_the_fermi_level_per_eV_per_atom_of_its_element": {"Pd 4d": 0.18, "Ag 4d": 0.051, "Ga 4s": 0.074, "Ga 4p": 0.3}}, "structure": {"cell": {"a": 4.367, "b": 6.731, "c": 12.912}, "sites": [["Pd", "4g", 0, 0.2835, 0], ["Pd", "8l", 0, 0.2296, 0.3433], ["Ag", "2b", 0, 0.5, 0.5], ["Ag", "4i", 0, 0, 0.1595], ["Ag", "4j", 0.5, 0, 0.3152], ["Ga", "2c", 0.5, 0.5, 0]], "relaxed_in": "r²SCAN", "starting_structure": "a calculated one from the Alexandria database"}, "ground_state": {"method": "r²SCAN", "program": "our DFT code", "energy_above_hull_meV_per_atom": 6, "magnetic_order": "none"}, "notes_on_the_results": {"notes": ["Within 1.5 eV of the Fermi level the density of states, per eV and atom and averaged over about 0.1 eV, is highest (2.15) at −1.00 eV. Within 1.5 eV of the Fermi level it is lowest (0.21) at +0.50 eV.", "The rest of the states lies in shells that aren't named, such as most elements' outer s, or in no orbital, as between the atoms. At the Fermi level it is so large that the named shells are a poor description. Most metals' empty p shells aren't projected on, so their neighbours' counts and shares take in part of that weight."]}, "run_times": {"this_property": ["Our DFT code, r²SCAN single point with density of states (12 atoms, 9×9×9 k-mesh, 16×16×16 k-mesh for the density of states): 74 s on 16 vCPUs (AMD EPYC)."]}}